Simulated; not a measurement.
{"molecule": "Nb(SiH3)F4", "what": "The cross section and rate for the ionisation of tetrafluoro(silyl)niobium by electrons, with its polarisability, in the gas", "formula": "H3F4NbSi", "ligands": {"SiH3": "silyl"}, "about": "Each species is calculated as one molecule in vacuum, in its lowest form found. Molecules are chosen to fill series, and some have never been made.", "series": ["The ions of NbF4X, in the gas"], "method": {"structure": "The lowest form found of the neutral, a singlet, from starts that the learned potential OrbMol-v2 proposed. It was relaxed in ωB97X-D3(BJ), in PySCF.", "cross_section": "The binary-encounter-Bethe (BEB) model of Kim and Rudd (Phys. Rev. A 50, 3954), a formula with no fitted constant, on the binding and kinetic energies of Hartree–Fock orbitals from PySCF 2.15.1. Those are in def2-TZVP. The level with the largest share (98%) of the orbital that ωB97X-D3(BJ)'s ion lacks is moved to ωB97M-V's vertical ionisation energy, as is any that lies above that, and the others keep Hartree–Fock's energies, which are often too deep. The rates depend strongly on those levels, so they're rougher than the peak. It's the total over all the ions that a collision gives, but leaves out excitation followed by autoionisation. Orbitals of like energies are listed together. Atoms beyond Ne have that basis uncontracted, and SBKJC core potentials, after Huo and Kim (Chem. Phys. Lett. 319, 576). Ionisation from those cores is left out.", "on_G₀W₀'s_levels": "The same sum, on ωB97X-D3(BJ)'s orbitals in that basis, with their binding energies from PySCF's G₀W₀ (density-fitted, by analytic continuation), and with no level moved. Each estimates a band of the photoelectron spectrum, without spin–orbit coupling, though beyond about 20 eV a real band often breaks up into satellites. Levels that DFT puts deeper than 40 eV only keep DFT's energies, and are marked so. A level's make-up is Löwdin's, in the free atoms' orbitals.", "dipole_and_polarisability": "ωB97M-V without its VV10 term, in PySCF, with all electrons in x2c-TZVPPall and diffuse functions. The polarisability is the electronic part alone, from the dipole in small static fields."}, "checks_against_measurements": ["On 1 measured peak cross section of a transition metal's compound, BEB on Hartree–Fock's levels is off by 0.30 Å² (2.0%), but that is too few to judge. BEB on G₀W₀'s levels is off by 9.7%.", "The rates, and the cross sections away from the peak, aren't checked.", "On 23 measured first photoelectron bands of transition metals' compounds (mostly closed shells), G₀W₀ is off by a mean of 0.25 eV (2.6%) and at most 0.7 eV, which passes the limit of 5% that was set beforehand. Their deeper levels aren't checked.", "On 16 measured polarisabilities (of hydrides, halides, three metallocenes and OsO4), ωB97M-V is off by a mean of 0.31 Å³ (3.6%), which passes the limit of 6% that was set beforehand, as do its trends. It had no case like this one, so this counts as unchecked."], "vertical_ionisation_energy_eV": {"ωB97M-V": 10.38, "PBE0-D3(BJ)": 10.22, "r²SCAN-D4": 10.03, "B2GP-PLYP-D3(BJ)": 10.29, "CCSD(T)": 10.4}, "Hartree–Fock_orbitals_[binding_eV,kinetic_eV,electrons]": [[11.3, 30.9, 2, "moved to the ionisation energy"], [13.9, 15.7, 4], [17.5, 88.0, 4], [17.8, 81.0, 6], [18.3, 83.0, 4], [19.2, 77.2, 4], [19.7, 75.4, 4], [20.3, 37.4, 2], [20.5, 55.7, 2], [41.8, 105.6, 4], [43.1, 104.7, 4], [51.1, 48.2, 4], [51.7, 49.5, 2], [80.2, 31.2, 2], [715.9, 1013.4, 8]], "BEB_cross_section_Å²": {"12 eV": 0.203, "15 eV": 0.74, "20 eV": 2.27, "30 eV": 5.85, "50 eV": 9.18, "70 eV": 10.4, "100 eV": 10.8, "200 eV": 9.44, "500 eV": 6.03, "1000 eV": 3.79}, "its_peak": {"eV": 98, "Å²": 10.8}, "BEB_rate_coefficient_for_Maxwellian_electrons_m³_per_s": {"kT = 2 eV": {"value": 1.2e-16, "with_the_methods'_highest_and_lowest_ionisation_energies": [1.2e-16, 1.4e-16]}, "kT = 3 eV": {"value": 1.1e-15, "with_the_methods'_highest_and_lowest_ionisation_energies": [1.1e-15, 1.3e-15]}, "kT = 5 eV": {"value": 8.9e-15, "with_the_methods'_highest_and_lowest_ionisation_energies": [8.9e-15, 9.4e-15]}, "kT = 10 eV": {"value": 5.7e-14, "with_the_methods'_highest_and_lowest_ionisation_energies": [5.6e-14, 5.8e-14]}}, "on_G₀W₀'s_levels": {"G₀W₀_levels_[binding_eV,kinetic_eV,electrons,make-up]": [[10.4, 32.5, 2, "39% Si 3p, 30% Nb 4d"], [13.0, 18.1, 2, "57% H 1s, 35% Si 3p"], [13.1, 15.9, 2, "57% H 1s, 38% Si 3p"], [15.0, 90.0, 4, "98% F 2p"], [15.3, 82.9, 6, "95% F 2p"], [15.8, 84.2, 4, "96% F 2p"], [16.7, 75.8, 4, "81% F 2p"], [16.9, 80.1, 2, "86% F 2p"], [17.2, 70.3, 2, "77% F 2p, 22% Nb 4d"], [17.7, 79.2, 2, "78% F 2p"], [18.4, 11.1, 2, "50% Si 3s, 39% H 1s"], [35.8, 109.2, 4, "90% F 2s"], [36.7, 106.3, 4, "86% F 2s"], [45.5, 46.7, 6, "92% Nb 4p", "DFT's"], [70.4, 31.2, 2, "97% Nb 4s", "DFT's"], [674.4, 1012.9, 8, "100% F 1s", "DFT's"]], "BEB_cross_section_Å²": {"12 eV": 0.197, "15 eV": 0.909, "20 eV": 3.42, "30 eV": 7.64, "50 eV": 11.4, "70 eV": 12.6, "100 eV": 12.9, "200 eV": 11.1, "500 eV": 7.0, "1000 eV": 4.38}, "its_peak": {"eV": 92, "Å²": 12.9}, "BEB_rate_coefficient_for_Maxwellian_electrons_m³_per_s": {"kT = 2 eV": 1.5e-16, "kT = 3 eV": 1.5e-15, "kT = 5 eV": 1.2e-14, "kT = 10 eV": 7.4e-14}, "agreement": "Its first level, at 10.38 eV, is within 1% of ωB97M-V's vertical ionisation energy. Its peak is 20% above that on Hartree–Fock's levels, and its rate at kT = 3 eV is 33% above theirs."}, "in_ωB97M-V": {"dipole_moment_D": 0.57, "mean_polarisability_Å³": 11.2}, "atoms_in_ωB97X-D3(BJ)_Å": "Nb 0.000 0.000 0.000; Si -0.371 -0.167 -2.575; H -1.389 -1.176 -2.947; H -0.768 1.179 -3.053; H 0.953 -0.535 -3.137; F -1.189 -1.442 0.057; F 1.417 -0.992 0.634; F 1.099 1.387 -0.616; F -1.141 1.137 0.895", "run_times": ["ωB97X-D3(BJ) relaxations of a neutral species, with its vibrations, and its single points in four functionals and with spin–orbit coupling, and its ions at that structure, its Hartree–Fock orbitals and its dipole in small fields, in PySCF (9 atoms): 699 s on 8 vCPUs (AMD EPYC).", "ωB97X-D3(BJ) single points of a neutral and its cation, with the neutral's Hartree–Fock orbitals and G0W0 levels, in PySCF (9 atoms): 112 s on 4 vCPUs (AMD EPYC)."]}